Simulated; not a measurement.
{"material": "Ti₅Ge₃ on 6H-SiC(0001)", "family": "contacts to silicon carbide", "design": {"semiconductor": "6H-SiC", "face": "(0001)", "contact": "Ti5Ge3"}, "name": "Ti₅Ge₃ on 6H-SiC(0001)", "semiconductor": "6H-SiC", "semiconductor_face": "(0001)", "contact": "Ti5Ge3", "contact_structure": "Mn₅Si₃ type", "contact_space_group": "P6_3/mcm", "spin": "none, so any magnetic order is left out", "terminating_element": null, "segregated_element": null, "method": "Periodic cells of alternating semiconductor and contact, each with two interfaces and its own orientation of the contact, which takes the strain. The learned potential PET-MAD chose each cell's endings and arrangement. Our DFT code then relaxed all but the semiconductor's middle in r²SCAN (PAW, 480 eV). A barrier joins r²SCAN's Fermi level to the bulk's HSE06 band edges through the electrostatic potential in that middle, with spin–orbit coupling in the valence edge. It is the named face's, and the interface energy is the mean of that face's and the opposite one's. The interface energy is against the bulk semiconductor and the strained contact, whose strain energy is the learned potential's, at the chemical potentials given, which are in the middle of any range that is left free, and against the pure element for any added atoms. That with no reservoir has each cell at the potentials that favour it least, of those that the two crystals allow. A relaxation has settled once its forces are under 0.12 eV/Å and the next step promises under 0.03 eV, or once they are under 0.35 eV/Å and two steps have gained under 0.03 eV.", "check_against_measurements": {"summary": "This method failed its comparison with measurements on such contacts. Against 8 published barriers of cleanly laid or reacted contacts on bare 6H-SiC, it was 0.39 eV off (root mean square), and 0.18 eV too high on average. Seven more, on oxygen-covered 3C-SiC, were 0.71 eV too low. Over all 15, the difference between two contacts was 0.51 eV off, which is worse than the 0.41 eV of predicting none, and had the right sign in only 12 of 23 pairs that differ by 0.2 eV or more. Most compounds, and interface energies, are unchecked. The calculated gaps are 0.11 to 0.14 eV under the measured ones in Hara's thesis (Kyoto University). So these values are this method's, and aren't known to be a real contact's.", "properties": {}}, "notes": ["with one cell, the barrier is that of the arrangement found, and another search could give a different one", "on this polar face the barrier is rough, as the potential's slope in the semiconductor's middle is followed in a straight line to the face", "every interface is clean and at 0 K; the search lets the outer 3 to 4 Å of each crystal mix, which for a reactive metal can take up most or all of the contact, as that may be only 11 Å thick", "the search is short and can miss the lowest arrangement, and the barriers have no image lowering or band bending", "the k-mesh is shifted to leave out the zone's centre, so states at a band's very edge aren't sampled; a negative barrier means that the Fermi level lies in the band, and its size is rough", "VASP supplied the band edges' small steps from the k-mesh to the true extrema, and the spin–orbit shift", "the search could add or remove outer atoms, so the element that meets the contact needn't be the one that usually ends this face"], "electron_barrier_eV": 0.63, "hole_barrier_eV": 2.28, "hse06_band_gap_eV": 2.91, "interface_energy_J_per_m2": 2.02, "interface_energy_with_no_reservoir_J_per_m2": 2.62, "values_are": "means over the cells", "cells_without_a_result": 0, "barrier_standard_error_eV": 0.27, "barrier_standard_error_is": "from the 0.27 eV by which such a contact's cells usually scatter", "chemical_potentials_against_the_elements_eV": {"Si": -0.36, "C": -0.36, "Ti": -0.61, "Ge": -1.01}, "cells": [{"contact_face": "(11-20)", "contact_strains_percent": [2.6, -5.9], "area_angstrom2": 65.6, "formula": "C73Ge18Si73Ti38", "electron_barrier_eV": 0.63, "hole_barrier_eV": 2.28, "interface_energy_J_per_m2": 2.02, "rough_electron_barrier_at_the_opposite_face_eV": 1.05, "k_mesh": [6, 2, 1], "largest_force_eV_per_angstrom": 0.086, "relaxation_settled": true, "thickest_mixed_layer_angstrom": 1.2, "contact_atoms": 56, "contact_atoms_over_3.6_angstrom_from_the_semiconductors": 30, "structure_from_the_learned_potential": {"lattice_angstrom": [[0.0, 5.329, 0.0], [-12.307, 0.0, 0.0], [3.316, 0.857, 36.63]], "species": ["Ti", "Ti", "Ge", "Ge", "Ge", "Ti", "Ti", "Ge", "Ge", "Ge", "Ti", "Ti", "Ti", "Si", "Ti", "Ti", "Ti", "Ti", "C", "C", "C", "C", "C", "C", "C", "C", "Si", "Si", "Si", "Si", "Si", "Si", "Si", "Si", "C", "C", "C", "C", "C", "C", "C", "C", "Si", "Si", "Si", "Si", "Si", "Si", "Si", "Si", "C", "C", "C", "C", "C", "C", "C", "C", "Si", "Si", "Si", "Si", "Si", "Si", "Si", "Si", "C", "C", "C", "C", "C", "C", "C", "C", "Si", "Si", "Si", "Si", "Si", "Si", "Si", "Si", "C", "C", "C", "C", "C", "C", "C", "C", "Si", "Si", "Si", "Si", "Si", "Si", "Si", "Si", "C", "C", "C", "C", "C", "C", "C", "C", "Si", "Si", "Si", "Si", "Si", "Si", "Si", "Si", "C", "C", "C", "C", "C", "C", "C", "C", "Si", "Si", "Si", "Si", "Si", "Si", "Si", "Si", "C", "C", "C", "C", "C", "C", "C", "C", "Si", "Si", "Si", "Si", "Si", "Si", "Si", "Si", "C", "C", "C", "C", "C", "C", "C", "C", "Si", "Si", "Si", "Si", "Si", "Si", "Si", "Si", "Ti", "Ti", "Ti", "Ti", "Ti", "Ti", "Ti", "C", "Ge", "Ti", "Ti", "Ti", "Ge", "Ge", "Ti", "Ge", "Ge", "Ge", "Ti", "Ti", "Ti", "Ti", "Ti", "Ti", "Ti", "Ti", "Ge", "Ge", "Ge", "Ti", "Ti", "Ge", "Ge", "Ge", "Ti", "Ti", "Ti", "Ti", "Ti", "Ti"], "cartesian_positions_angstrom": [[-1.899, 3.712, -15.26], [-4.812, 3.764, -15.19], [-9.448, 0.881, -15.163], [-0.84, 1.075, -14.491], [-5.756, 1.136, -14.352], [-9.537, 3.484, -14.38], [-3.286, 1.343, -14.087], [-12.025, 3.495, -13.845], [-6.984, 3.556, -13.701], [-3.345, 4.18, -13.146], [-10.838, 0.554, -13.029], [-8.016, 1.198, -12.905], [-1.076, 5.111, -12.224], [-8.844, 4.275, -12.172], [-1.569, 2.494, -12.061], [-4.86, 2.522, -11.972], [-5.878, 5.199, -11.964], [-10.86, 2.833, -11.683], [-10.788, 0.989, -10.482], [-7.631, 0.879, -10.47], [-0.086, 3.556, -10.415], [-4.675, 0.869, -10.393], [-6.086, 3.558, -10.385], [-9.23, 3.611, -10.393], [-1.566, 0.838, -10.385], [-3.07, 3.412, -10.356], [-9.156, 1.752, -9.841], [-10.809, 4.579, -9.795], [-7.645, 4.453, -9.769], [-4.55, 4.415, -9.739], [-3.11, 1.675, -9.738], [-0.058, 1.74, -9.73], [-6.187, 1.785, -9.729], [-1.608, 4.387, -9.702], [-9.222, 1.786, -7.928], [-10.779, 4.46, -7.909], [-7.681, 4.446, -7.882], [-4.599, 4.438, -7.851], [-0.006, 1.778, -7.859], [-3.086, 1.746, -7.842], [-6.157, 1.783, -7.85], [-1.549, 4.431, -7.834], [-10.762, 2.672, -7.274], [-9.225, 0.012, -7.265], [-6.146, 0.001, -7.234], [-7.694, 2.672, -7.242], [-4.614, 2.658, -7.224], [-0.005, -0.002, -7.229], [-1.553, 2.649, -7.219], [-3.081, 5.32, -7.196], [-9.232, 0.005, -5.366], [-10.766, 2.669, -5.371], [-6.154, 5.326, -5.344], [-7.697, 2.666, -5.351], [-3.077, 5.325, -5.321], [-4.617, 2.663, -5.337], [0.0, -0.002, -5.346], [-1.54, 2.66, -5.336], [-10.765, 4.441, -4.724], [0.004, 1.777, -4.721], [-7.695, 4.442, -4.722], [-9.232, 1.779, -4.724], [-4.618, 4.438, -4.711], [-6.157, 1.775, -4.718], [-1.538, 4.437, -4.711], [-3.08, 1.775, -4.709], [-10.768, 4.441, -2.831], [0.0, 1.776, -2.831], [-7.692, 4.441, -2.831], [-9.23, 1.776, -2.831], [-4.615, 4.441, -2.831], [-6.153, 1.776, -2.831], [-1.538, 4.441, -2.831], [-3.077, 1.776, -2.831], [0.0, 3.553, -2.204], [-1.538, 0.888, -2.204], [-9.23, 3.553, -2.204], [-10.768, 0.888, -2.204], [-6.153, 3.553, -2.204], [-7.692, 0.888, -2.204], [-3.077, 3.553, -2.204], [-4.615, 0.888, -2.204], [0.0, 3.553, -0.317], [-1.538, 0.888, -0.317], [-9.23, 3.553, -0.317], [-10.768, 0.888, -0.317], [-6.153, 3.553, -0.317], [-7.692, 0.888, -0.317], [-3.077, 3.553, -0.317], [-4.615, 0.888, -0.317], [-9.23, 0.0, 0.314], [-10.768, 2.664, 0.314], [-6.153, 5.329, 0.314], [-7.692, 2.664, 0.314], [-3.077, 5.329, 0.314], [-4.615, 2.664, 0.314], [0.0, 0.0, 0.314], [-1.538, 2.664, 0.314], [-9.23, 0.0, 2.206], [-10.768, 2.664, 2.206], [-6.153, 5.329, 2.206], [-7.692, 2.664, 2.206], [-3.077, 5.329, 2.206], [-4.615, 2.664, 2.206], [0.0, 0.0, 2.206], [-1.538, 2.664, 2.206], [0.0, 3.553, 2.831], [-1.538, 0.888, 2.831], [-9.23, 3.553, 2.831], [-10.768, 0.888, 2.831], [-6.153, 3.553, 2.831], [-7.692, 0.888, 2.831], [-3.077, 3.553, 2.831], [-4.615, 0.888, 2.831], [0.0, 3.557, 4.722], [-1.542, 0.891, 4.724], [-9.224, 3.552, 4.724], [-10.764, 0.891, 4.724], [-6.153, 3.552, 4.727], [-7.687, 0.887, 4.728], [-3.082, 3.552, 4.724], [-4.619, 0.886, 4.729], [-10.761, 4.441, 5.336], [0.0, 1.778, 5.334], [-7.687, 4.439, 5.351], [-9.221, 1.777, 5.345], [-4.619, 4.439, 5.352], [-6.153, 1.779, 5.354], [-1.546, 4.441, 5.336], [-3.086, 1.777, 5.346], [-10.753, 4.44, 7.23], [-1.553, 4.44, 7.231], [-12.307, 1.773, 7.228], [-9.212, 1.781, 7.248], [-3.094, 1.781, 7.249], [-7.681, 4.443, 7.255], [-4.626, 4.442, 7.256], [-6.153, 1.786, 7.261], [-12.307, 5.312, 7.825], [-10.757, 2.66, 7.839], [-1.549, 2.66, 7.839], [-9.211, 5.332, 7.862], [-3.095, 5.332, 7.862], [-7.678, 2.676, 7.894], [-4.629, 2.675, 7.895], [-6.154, 0.016, 7.89], [-12.31, 5.283, 9.7], [-10.749, 2.642, 9.732], [-1.563, 2.642, 9.734], [-9.196, 5.33, 9.769], [-3.115, 5.331, 9.771], [-6.155, 0.029, 9.794], [-7.665, 2.679, 9.834], [-4.648, 2.68, 9.837], [-12.309, 1.733, 10.254], [-10.726, 4.431, 10.33], [-1.585, 4.431, 10.335], [-9.204, 1.771, 10.369], [-3.106, 1.772, 10.371], [-7.655, 4.462, 10.448], [-4.654, 4.465, 10.449], [-6.156, 1.764, 10.502], [-12.302, 5.205, 12.091], [-10.872, 2.583, 12.172], [-1.43, 2.576, 12.178], [-8.01, 2.84, 12.528], [-4.282, 2.851, 12.53], [-3.431, 0.127, 12.476], [-8.878, 0.116, 12.469], [-12.305, 3.488, 13.282], [-6.129, 1.219, 13.368], [-1.501, 4.534, 14.189], [-10.795, 4.521, 14.19], [-6.144, 4.021, 14.249], [-2.532, 1.817, 14.422], [-9.772, 1.803, 14.407], [-12.304, 1.943, 14.831], [-3.862, 4.365, 15.101], [-8.43, 4.346, 15.086], [-12.303, 4.526, 16.186], [-4.769, 1.726, 15.758], [-7.518, 1.701, 15.702], [-2.124, 3.147, 16.733], [-10.114, 0.458, 16.702], [-10.171, 3.13, 16.714], [-2.185, 0.471, 16.719], [-4.685, 4.475, 17.534], [-7.57, 4.454, 17.516], [-12.305, 1.786, 17.598], [-3.732, 1.824, 18.27], [-8.521, 1.788, 18.201], [-12.298, 4.461, 18.729], [-6.132, 1.802, 18.738], [-2.462, 4.474, 19.041], [-9.821, 4.45, 19.0], [-6.126, 4.511, 19.622], [-10.77, 1.774, 19.677], [-1.486, 1.827, 19.764], [-8.156, 3.109, 20.501], [-4.018, 0.503, 20.634], [-4.111, 3.163, 20.609], [-8.238, 0.463, 20.57]]}, "structure_relaxed_in_r2scan": {"lattice_angstrom": [[0.0, 5.329, 0.0], [-12.307, 0.0, 0.0], [3.335, 0.894, 36.665]], "species": ["Ti", "Ti", "Ge", "Ge", "Ge", "Ti", "Ti", "Ge", "Ge", "Ge", "Ti", "Ti", "Ti", "Si", "Ti", "Ti", "Ti", "Ti", "C", "C", "C", "C", "C", "C", "C", "C", "Si", "Si", "Si", "Si", "Si", "Si", "Si", "Si", "C", "C", "C", "C", "C", "C", "C", "C", "Si", "Si", "Si", "Si", "Si", "Si", "Si", "Si", "C", "C", "C", "C", "C", "C", "C", "C", "Si", "Si", "Si", "Si", "Si", "Si", "Si", "Si", "C", "C", "C", "C", "C", "C", "C", "C", "Si", "Si", "Si", "Si", "Si", "Si", "Si", "Si", "C", "C", "C", "C", "C", "C", "C", "C", "Si", "Si", "Si", "Si", "Si", "Si", "Si", "Si", "C", "C", "C", "C", "C", "C", "C", "C", "Si", "Si", "Si", "Si", "Si", "Si", "Si", "Si", "C", "C", "C", "C", "C", "C", "C", "C", "Si", "Si", "Si", "Si", "Si", "Si", "Si", "Si", "C", "C", "C", "C", "C", "C", "C", "C", "Si", "Si", "Si", "Si", "Si", "Si", "Si", "Si", "C", "C", "C", "C", "C", "C", "C", "C", "Si", "Si", "Si", "Si", "Si", "Si", "Si", "Si", "Ti", "Ti", "Ti", "Ti", "Ti", "Ti", "Ti", "C", "Ge", "Ti", "Ti", "Ti", "Ge", "Ge", "Ti", "Ge", "Ge", "Ge", "Ti", "Ti", "Ti", "Ti", "Ti", "Ti", "Ti", "Ti", "Ge", "Ge", "Ge", "Ti", "Ti", "Ge", "Ge", "Ge", "Ti", "Ti", "Ti", "Ti", "Ti", "Ti"], "cartesian_positions_angstrom": [[-1.907, 3.697, -15.245], [-4.819, 3.706, -15.215], [-9.461, 0.838, -15.12], [-0.879, 1.035, -14.522], [-5.772, 1.097, -14.403], [-9.55, 3.438, -14.359], [-3.312, 1.305, -14.122], [-12.034, 3.459, -13.827], [-7.0, 3.513, -13.728], [-3.369, 4.118, -13.171], [-10.91, 0.58, -13.031], [-7.995, 1.159, -12.893], [-1.137, 5.053, -12.243], [-8.832, 4.238, -12.175], [-1.585, 2.407, -12.102], [-4.923, 2.462, -12.033], [-5.808, 5.139, -12.004], [-10.864, 2.836, -11.672], [-10.777, 0.975, -10.476], [-7.648, 0.89, -10.459], [-0.074, 3.562, -10.395], [-4.667, 0.879, -10.4], [-6.099, 3.559, -10.39], [-9.221, 3.606, -10.388], [-1.562, 0.847, -10.376], [-3.059, 3.454, -10.336], [-9.159, 1.753, -9.826], [-10.805, 4.579, -9.782], [-7.641, 4.467, -9.768], [-4.554, 4.416, -9.754], [-3.107, 1.709, -9.753], [-0.055, 1.741, -9.746], [-6.182, 1.785, -9.742], [-1.598, 4.406, -9.7], [-9.221, 1.794, -7.914], [-10.774, 4.469, -7.898], [-7.678, 4.453, -7.879], [-4.598, 4.445, -7.857], [-0.0, 1.784, -7.864], [-3.083, 1.754, -7.848], [-6.154, 1.79, -7.854], [-1.543, 4.439, -7.831], [-10.762, 2.678, -7.271], [-9.221, 0.018, -7.262], [-6.141, 0.008, -7.238], [-7.689, 2.678, -7.244], [-4.609, 2.664, -7.232], [-0.003, 0.008, -7.228], [-1.549, 2.657, -7.227], [-3.078, 5.328, -7.205], [-9.229, 0.009, -5.361], [-10.764, 2.673, -5.365], [-6.151, 5.332, -5.343], [-7.694, 2.671, -5.348], [-3.076, 5.327, -5.322], [-4.614, 2.667, -5.338], [0.003, 0.004, -5.34], [-1.538, 2.662, -5.336], [-10.764, 4.445, -4.724], [0.004, 1.782, -4.721], [-7.692, 4.446, -4.723], [-9.23, 1.783, -4.725], [-4.616, 4.44, -4.713], [-6.154, 1.78, -4.72], [-1.537, 4.44, -4.713], [-3.077, 1.776, -4.713], [-10.768, 4.441, -2.831], [0.0, 1.776, -2.831], [-7.692, 4.441, -2.831], [-9.23, 1.776, -2.831], [-4.615, 4.441, -2.831], [-6.153, 1.776, -2.831], [-1.538, 4.441, -2.831], [-3.077, 1.776, -2.831], [0.0, 3.553, -2.204], [-1.538, 0.888, -2.204], [-9.23, 3.553, -2.204], [-10.768, 0.888, -2.204], [-6.153, 3.553, -2.204], [-7.692, 0.888, -2.204], [-3.077, 3.553, -2.204], [-4.615, 0.888, -2.204], [0.0, 3.553, -0.317], [-1.538, 0.888, -0.317], [-9.23, 3.553, -0.317], [-10.768, 0.888, -0.317], [-6.153, 3.553, -0.317], [-7.692, 0.888, -0.317], [-3.077, 3.553, -0.317], [-4.615, 0.888, -0.317], [-9.23, 0.0, 0.314], [-10.768, 2.664, 0.314], [-6.153, 5.329, 0.314], [-7.692, 2.664, 0.314], [-3.077, 5.329, 0.314], [-4.615, 2.664, 0.314], [0.0, 0.0, 0.314], [-1.538, 2.664, 0.314], [-9.23, 0.0, 2.206], [-10.768, 2.664, 2.206], [-6.153, 5.329, 2.206], [-7.692, 2.664, 2.206], [-3.077, 5.329, 2.206], [-4.615, 2.664, 2.206], [0.0, 0.0, 2.206], [-1.538, 2.664, 2.206], [0.0, 3.553, 2.831], [-1.538, 0.888, 2.831], [-9.23, 3.553, 2.831], [-10.768, 0.888, 2.831], [-6.153, 3.553, 2.831], [-7.692, 0.888, 2.831], [-3.077, 3.553, 2.831], [-4.615, 0.888, 2.831], [0.0, 3.555, 4.718], [-1.543, 0.891, 4.722], [-9.224, 3.554, 4.72], [-10.764, 0.891, 4.722], [-6.153, 3.548, 4.722], [-7.687, 0.886, 4.726], [-3.082, 3.554, 4.72], [-4.619, 0.885, 4.726], [-10.764, 4.441, 5.336], [0.0, 1.778, 5.337], [-7.684, 4.437, 5.35], [-9.22, 1.779, 5.344], [-4.622, 4.437, 5.35], [-6.153, 1.776, 5.358], [-1.542, 4.441, 5.336], [-3.086, 1.78, 5.344], [-10.759, 4.438, 7.224], [-1.547, 4.438, 7.223], [-12.306, 1.773, 7.228], [-9.211, 1.781, 7.237], [-3.095, 1.781, 7.237], [-7.678, 4.438, 7.246], [-4.627, 4.437, 7.246], [-6.153, 1.781, 7.263], [-12.306, 5.314, 7.84], [-10.754, 2.659, 7.844], [-1.552, 2.659, 7.844], [-9.212, 5.329, 7.845], [-3.093, 5.329, 7.844], [-7.678, 2.673, 7.901], [-4.627, 2.672, 7.902], [-6.152, 0.01, 7.898], [-12.306, 5.3, 9.716], [-10.731, 2.647, 9.728], [-1.575, 2.647, 9.728], [-9.189, 5.323, 9.724], [-3.115, 5.322, 9.722], [-6.152, 0.017, 9.799], [-7.661, 2.676, 9.834], [-4.644, 2.675, 9.836], [-12.306, 1.758, 10.264], [-10.706, 4.438, 10.35], [-1.6, 4.437, 10.351], [-9.197, 1.744, 10.374], [-3.108, 1.743, 10.374], [-7.668, 4.473, 10.457], [-4.635, 4.474, 10.457], [-6.155, 1.752, 10.512], [-12.305, 5.211, 12.081], [-10.852, 2.597, 12.163], [-1.453, 2.594, 12.166], [-8.007, 2.819, 12.489], [-4.289, 2.829, 12.493], [-3.424, 0.141, 12.557], [-8.884, 0.132, 12.548], [-12.306, 3.473, 13.314], [-6.134, 1.273, 13.474], [-1.541, 4.509, 14.193], [-10.759, 4.504, 14.193], [-6.149, 4.036, 14.217], [-2.533, 1.846, 14.453], [-9.775, 1.837, 14.443], [-12.305, 1.942, 14.861], [-3.887, 4.328, 15.172], [-8.412, 4.315, 15.166], [-12.305, 4.546, 16.17], [-4.765, 1.715, 15.822], [-7.53, 1.696, 15.771], [-2.108, 3.139, 16.756], [-10.117, 0.457, 16.738], [-10.194, 3.129, 16.749], [-2.185, 0.465, 16.744], [-4.693, 4.466, 17.61], [-7.579, 4.458, 17.599], [-12.311, 1.761, 17.618], [-3.743, 1.835, 18.289], [-8.511, 1.81, 18.234], [-12.301, 4.455, 18.734], [-6.134, 1.824, 18.826], [-2.456, 4.452, 19.072], [-9.836, 4.441, 19.055], [-6.131, 4.542, 19.677], [-10.78, 1.781, 19.683], [-1.482, 1.798, 19.765], [-8.144, 3.115, 20.551], [-4.016, 0.498, 20.669], [-4.128, 3.154, 20.629], [-8.24, 0.472, 20.614]]}}], "notes_on_the_results": {"notes": ["the search could add or remove atoms at the chemical potentials given, as if from a reservoir, and the interface energy includes what that gained; had the two crystals been their only source, with pure elements left over, the same cells would give 2.62 J/m², or less if those elements reacted in turn"]}, "run_times": ["structure search with the learned potential PET-MAD (202 atoms): 798 s on 16 vCPUs (AMD EPYC).", "r²SCAN relaxation in our DFT code (202 atoms): 417 s on 16 vCPUs (AMD EPYC).", "r²SCAN single point in our DFT code (202 atoms): 804 s on 16 vCPUs (AMD EPYC)."]}